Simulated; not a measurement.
{"formula": "Ba4SbS2", "space_group": "Cmcm", "property": "Bader charges", "method": {"name": "r²SCAN+rVV10, with Bader's analysis of the density", "program": "our DFT code", "known_error": "In our tests on over 100 crystals, our DFT code's and VASP's mean charges of an element differed by 0.01 e in the median, and by about 0.3 e at most, in perchlorates, where our DFT code's match a calculation with all the electrons."}, "notes": ["Sites are numbered by element in the order of the structure's list, and are given only where an element's atoms differ by 0.05 e or more.", "A Bader charge is not an oxidation state: in a salt it's usually smaller, and in an alloy it also counts how the atoms share the space.", "Our own script averages the atoms' charges, and gives any maximum of the density on a bond between two like atoms of a non-metal or metalloid to those atoms.", "Electrons between the atoms, as in an electride, count as an atom's unless the density has a maximum there.", "The values leave out spin–orbit coupling.", "The remaining notes are on the crystal's structure and ground state.", "r²SCAN+rVV10 can give a metal moments that are too large, or that the real one lacks, and can choose the wrong order."], "caution": "The crystal's structure or ground state is in some doubt; see the notes after the results.", "values": {"mean_charges_e": {"Ba": 1.27, "Sb": -1.9, "S": -1.5}, "charges_of_unlike_sites_e": {"Ba1": 1.42, "Ba2": 1.15, "Ba3": 1.25}, "mean_basin_volumes_Å3": {"Ba": 32.1, "Sb": 60.2, "S": 37.9}, "electrons_outside_the_atoms_per_formula_unit": 0.18}, "structure": {"cell": {"a": 4.71, "b": 14.916, "c": 15.276}, "sites": [["Ba", "4a", 0, 0, 0], ["Ba", "4c", 0, 0.4435, 0.25], ["Ba", "8f", 0, 0.2686, 0.6209], ["Sb", "4c", 0, 0.1143, 0.25], ["S", "8f", 0, 0.3671, 0.0563]], "relaxed_in": "r²SCAN+rVV10", "starting_structure": "a calculated one from the Alexandria database"}, "ground_state": {"method": "r²SCAN+rVV10", "program": "our DFT code", "energy_above_hull_meV_per_atom": 53, "magnetic_order": "ferromagnetic", "kind_of_order_is_decided_in_this_method": false}, "notes_on_the_results": {"notes": ["The density has maxima away from the nuclei, whose 0.18 electrons per formula unit belong to no atom.", "The remaining notes are on the crystal's structure and ground state.", "The magnetic order is undecided, since a rougher run with opposed spins, which are slight within the atomic spheres, ended near or below parallel spins and wasn't followed up.", "The ground state's bands, in r²SCAN+rVV10, touch or overlap only slightly, and that functional can close a real gap."]}, "run_times": {"this_property": ["Our DFT code, r²SCAN+rVV10 single point with Bader charges (14 atoms, 192 k-points, spin-polarised): 70 s on 16 vCPUs (AMD EPYC)."]}}